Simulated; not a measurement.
{"formula": "Y2RhPd3Ga4", "space_group": "P-4m2", "property": "orbital make-up of the electronic states", "method": {"name": "r²SCAN, with Löwdin's projections of the states", "program": "our DFT code", "known_error": "In our tests on 61 crystals, our DFT code and VASP agreed within 0.05 eV on a centre and 1 point on a share nine times in ten, but another choice of orbitals often changes a share by 10 to 60% of itself, and typically moves a centre by 0.1 eV, or by 0.3 for an early metal's d and 0.7 for a metal's p."}, "notes": ["Our DFT code projects the states on free atoms' orbitals, made orthogonal by Löwdin's method, and our own script averages over energy, so counts and shares are approximate.", "A shell's centre is the mean energy of the middle 80% of its filled states, over all its element's atoms, and its marks are the means around their 10% and 90% points. Its count includes its share of the bonds, so a formally empty shell has one too.", "Energies are from the Fermi level, and states are counted down to −12 eV, or −17 for Y 4d, Ga 4s and Ga 4p. A shell may have gaps between its marks, so its centre is a mean and needn't be a level. Weight in a distant band can pull a mark far out, and the centre too.", "Densities of states are of both spins, and are converged to about 5%, except beside narrow peaks and in dips. Those at the Fermi level are averaged over about 0.1 eV, so beside a steep edge they take in its tail.", "The rest of the states lies in shells that aren't named, such as most elements' outer s, or in no orbital, as between the atoms. Most metals' empty p shells aren't projected on, so their neighbours' counts and shares take in part of that weight.", "The d shell of Y is wide enough to take in part of the neighbours' states, so its weight in the filled states and at the Fermi level can be too high."], "structure": {"cell": {"a": 4.178, "c": 10.373}, "sites": [["Y", "2g", 0, 0.5, 0.2471], ["Rh", "1a", 0, 0, 0], ["Pd", "1b", 0.5, 0.5, 0], ["Pd", "2g", 0, 0.5, 0.6362], ["Ga", "1c", 0.5, 0.5, 0.5], ["Ga", "1d", 0, 0, 0.5], ["Ga", "2g", 0, 0.5, 0.8716]], "relaxed_in": "r²SCAN", "starting_structure": "a calculated one from the Alexandria database"}, "values": {"filled_shells": {"Y 4d": {"electrons_per_atom": 1.8, "centre_eV": -2.5, "lower_mark_eV": -6.7, "upper_mark_eV": -0.2}, "Rh 4d": {"electrons_per_atom": 8.4, "centre_eV": -2.54, "lower_mark_eV": -4.5, "upper_mark_eV": -1.3}, "Pd 4d": {"electrons_per_atom": 9.2, "centre_eV": -3.73, "lower_mark_eV": -5.1, "upper_mark_eV": -2.3}, "Ga 4s": {"electrons_per_atom": 1.1, "centre_eV": -6.87, "lower_mark_eV": -8.8, "upper_mark_eV": -1.9}, "Ga 4p": {"electrons_per_atom": 2.2, "centre_eV": -3.03, "lower_mark_eV": -6.2, "upper_mark_eV": -0.4}}, "states_at_the_fermi_level_per_eV_per_atom": 0.57, "mean_states_per_eV_per_atom_in_ranges_from_the_fermi_level": {"−1.5 to 0 eV": 0.46, "−0.3 to 0 eV": 0.51, "0 to 0.3 eV": 0.53, "0 to 1.5 eV": 0.48}, "shares_at_the_fermi_level_percent": {"Ga 4p": 40, "Y 4d": 31, "Pd 4d": 13, "Rh 4d": 7, "Ga 4s": 3, "the rest": 7}, "states_at_the_fermi_level_per_eV_per_atom_of_its_element": {"Y 4d": 0.87, "Rh 4d": 0.38, "Pd 4d": 0.24, "Ga 4s": 0.048, "Ga 4p": 0.57}}, "ground_state": {"method": "r²SCAN", "program": "our DFT code", "energy_above_hull_meV_per_atom": 19, "magnetic_order": "none"}, "notes_on_the_results": {"notes": ["Within 1.5 eV of the Fermi level the density of states, per eV and atom and averaged over about 0.1 eV, is highest (0.57) at +0.05 eV. Within 1.5 eV of the Fermi level it is lowest (0.35) at +1.30 eV."]}, "run_times": {"this_property": ["Our DFT code, r²SCAN single point with density of states (10 atoms, 324 k-points, 1,792-point k-mesh for the density of states): 24 s on 16 vCPUs (AMD EPYC)."]}}